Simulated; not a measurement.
{"step": "Al(CH3CH(CH2)CH3)2(acac)* → Al(CH3CH(CH2)CH3)2* + acac*", "abbreviations": {"CH3CH(CH2)CH3": "isobutyl, C4H9", "acac": "acetylacetonate, C5H7O2"}, "face": "θ-CuAl₂(101)", "about": "Part of a network of reactions for the thermal atomic layer deposition of CuAl2 on itself. The slab was cut from the crystal at rev-vdW-DF2's lattice (a = 6.044, c = 4.870 Å), and is 6.3 Å thick, with its lowest 42% of atoms held and Al and Cu outermost. In rev-vdW-DF2 its surface energy is 20% above that of the lowest face that was tried, (001), at chemical potentials midway between those of the film's equilibria with its two neighbouring solids. In rev-vdW-DF2's tests of this slab with Cl, CO and an adatom, a finer k-mesh than the energies' moved an energy of adsorption by up to 0.03 eV (2.5%), a wider cell (where the site was the same) by 0.01 eV (1.1%), and more held layers by 0.11 eV (10.4%), where the percentages are of those energies' mean size. By rev-vdW-DF2's static energies this ending would take up more Al even at the film's Al-poor limit, so a lone fragment here binds to a face that would probably be partly covered. The film is taken to be this form of the crystal, though it may grow in another, or be amorphous.", "method": "Plane-wave PAW DFT in our DFT code. rev-vdW-DF2 made the structures and vibrations, from starts that learned potentials proposed, and r²SCAN+rVV10, optB88-vdW and RPBE are single points on those structures. optB88-vdW is close kin to rev-vdW-DF2, so their agreement shows little, and RPBE has no dispersion, so it binds large fragments too weakly. A star marks what is adsorbed. Each fragment is alone in its cell on a clean face, where a film that grows is crowded and rough. Energies are electronic, with no zero-point energy unless they say so. The slab is Al64Cu32, with its lowest 40 atoms held, in a cell of 1.88 nm² by 25 Å, with a dipole correction. Its k-mesh is 2×2 shifted for structures and 2×2 shifted for energies, which are extrapolated from a Gaussian smearing of 0.2 eV. Each energy had a search for lower electronic states. rev-vdW-DF2's also tested for a magnet, and the other methods have spin only where it found one. Wavenumbers are with the slab held still, so by the reduced mass the stretch of a bond to one of its atoms is too low, by up to about half where that atom is much the lighter. Reactants and products are each at their lowest found, and apart, from runs that aren't among those timed here. Free molecules and solids were relaxed in rev-vdW-DF2 too, in cells and meshes of their own, and each method has one cutoff for them and the slab. Atoms count as bonded within 1.22 times the sum of their covalent radii plus 0.1 Å, and hollows of different stacking aren't told apart.", "search": "The learned potential PET-MAD began 32 scans, and refined the lowest, which it also tried at 24 other places. Another learned potential climbed from 32 copies of the lowest tops. DFT tried 3 of the lowest paths, and a lower one may exist. Moves between sites and conformers are taken to be faster than the step. One calculator jumped between all these structures, which is the likely cause of any warning on its trajectory's energy.", "known_errors": ["Against 15 barriers of small molecules on Ru, Rh, Ir and NiAl, derived from measurements (three are those of functionals that match molecular beams, one of them RPBE), the mean absolute error was 0.41 eV (46% of the mean size) in rev-vdW-DF2, 0.50 (55%) in r²SCAN+rVV10, 0.35 (39%) in optB88-vdW and 0.16 (18%) in RPBE. On average rev-vdW-DF2 put the 7 from the gas 0.56 eV (77%) too low, the 5 splittings on the surface 0.29 eV (31%) too low and the 3 recombinations 0.28 eV (22%) too high. In rev-vdW-DF2, 29 differences between them of over 0.2 eV (0.87 on average) were 58% off, and 86% had the right sign. So rev-vdW-DF2 missed our pass mark (0.2 eV and 25%, with differences under 50% off and 85% right in sign). RPBE met it. Trends between faces are barely tested. No measured case had a halogen, a precursor or a large ligand, or was on Mo or a silicide.", "In all 26 whole reactions that were checked against tabulated enthalpies (of metal halides, carbonyls and RuO₄), all four methods put the way from the gaseous precursor to the film too far uphill, by a mean 1.6 to 1.9 eV a molecule (47% to 57% of the mean size). Their spread doesn't show this error, and how it's shared among the steps is unknown.", "A random 162 steps were searched again on PET-MAD alone, about three times as hard and from another seed. In rev-vdW-DF2 its top was over 0.1 eV lower (about 14% of a typical barrier) in 24, and that much higher in 11. Only 10 of the lower ones were converged saddles that lead to the products, and those were at most 0.5 eV lower.", "As a test of the program alone, VASP made r²SCAN+rVV10 single points on the same structures for 1099 steps of smaller fragments without spin. Its barriers differed from our DFT code's by a mean 0.004 eV (0.6% of their mean size), and by at most 0.03."], "outcome": "The top is a saddle that was converged on DFT's forces, with a negative curvature along its mode. DFT relaxations from its two sides gave the structures before and after it. Those could stop at 0.05 eV/Å, so either may be a shelf and no true minimum.", "top_above_the_reactants_eV": {"rev-vdW-DF2": 0.09, "r²SCAN+rVV10": 0.08, "optB88-vdW": 0.09, "RPBE": -0.09, "range": "0.18 eV, of values near zero (0.01 eV without RPBE)"}, "top_above_the_free_molecule_eV": {"rev-vdW-DF2": -1.12, "r²SCAN+rVV10": -1.24, "optB88-vdW": -1.31, "RPBE": 0.83, "range": "2.14 eV, 190% of their mean size (0.19 eV without RPBE)", "signs": "differ, but only by RPBE's"}, "reaction_energy_eV": {"rev-vdW-DF2": 0.07, "r²SCAN+rVV10": 0.02, "optB88-vdW": 0.12, "RPBE": -0.4, "range": "0.52 eV, 341% of their mean size (0.10 eV without RPBE)", "signs": "differ, but only by RPBE's"}, "rates": {"about": "By transition-state theory, at kT/h over the highest in free energy of the top and the two sides, with no tunnelling, diffusion or count of equivalent paths. Where two fragments meet, a constant is per site, and is to be multiplied by both coverages. The adsorbate's atoms vibrate harmonically on a rigid slab, with imaginary modes and those under 50 cm⁻¹ raised to that, which understates the entropy of what is loosely bound.", "°C": [200, 300, 400], "forward": "In every method its free energy only falls, so it's at the theory's ceiling of kT/h, about 1e13 per s.", "backward": {"rev-vdW-DF2_zero_point_change_to_the_top_eV": 0.0, "rev-vdW-DF2_prefactor_over_the_top_at_300_°C_per_s": "6.9e+11", "log10_rate_constant_per_s": {"rev-vdW-DF2": [10.9, 10.8, 10.8], "r²SCAN+rVV10": [10.4, 10.4, 10.4], "optB88-vdW": [11.4, 11.2, 11.1], "RPBE": [5.9, 6.7, 7.3], "range": [5.5, 4.5, 3.8], "range_without_RPBE": [1.0, 0.8, 0.7]}}, "from_the_gas": {"about": "Of an ideal gas that is trapped at every collision, and then either leaves or takes this step, on 15 sites a nm².", "collisions_per_site_and_s_at_10_Pa": [5200.0, 4700.0, 4400.0], "log10_chance_per_collision": {"rev-vdW-DF2": [0.0, 0.0, 0.0], "r²SCAN+rVV10": [0.0, 0.0, 0.0], "optB88-vdW": [0.0, 0.0, 0.0], "RPBE": [-17.7, -15.8, -14.5], "range": [17.7, 15.8, 14.5], "range_without_RPBE": [0.0, 0.0, 0.0]}}}, "in_rev-vdW-DF2": {"apart": {"Al(CH3CH(CH2)CH3)2(acac)*": "C to 1 Al and 1 Cu; O to 1 Al (×2)", "Al(CH3CH(CH2)CH3)2*": "Al to 1 Al and 1 Cu", "acac*": "O to 1 Al (×2)"}, "along_the_path": {"before": {"eV_against_the_top_on_the_structures_mesh": -0.02, "parting_Al1–O33_Å": 2.09, "bonded": "Al to 1 Al and 1 Cu; O to 1 Al (×2)"}, "top": {"eV_against_the_top_on_the_structures_mesh": 0.0, "parting_Al1–O33_Å": 2.48, "bonded": "Al to 1 Al and 1 Cu; O to 1 Al (×2)"}, "after": {"eV_against_the_top_on_the_structures_mesh": -0.07, "parting_Al1–O33_Å": 3.59, "bonded": "Al to 1 Al and 1 Cu; O to 1 Al (×2)"}}, "at_the_top": {"bonds_to_the_slab_Å": {"Al1–Cu(s)": [2.41], "Al1–Al(s)": [3.13], "O33–Al(s)": [1.91], "O41–Al(s)": [1.87]}, "own_bonds_Å": {"Al1–C2": 1.99, "C2–C5": 1.54, "C5–C7": 1.53, "C5–C11": 1.53, "Al1–C15": 2.0, "C15–C18": 1.54, "C18–C20": 1.53, "C18–C24": 1.53, "C28–C32": 1.49, "C32–O33": 1.32, "C32–C34": 1.39, "C34–C36": 1.41, "C36–C37": 1.49, "C36–O41": 1.29}, "bader_charge_e": -0.54, "bader_charges_e": {"Al1": 2.04, "C2": -0.66, "C5": 0.09, "C7": 0.02, "C11": 0.02, "C15": -0.66, "C18": 0.08, "C20": 0.01, "C24": 0.02, "C28": 0.01, "C32": 0.66, "O33": -1.36, "C34": -0.04, "C36": 0.74, "C37": 0.0, "O41": -1.32}, "work_function_eV": {"clean": 4.58, "with_it": 3.94}, "d_band_centre_of_the_bonded_atoms_when_clean_eV": -3.3, "largest_move_of_a_slab_atom_Å": 0.44, "wavenumbers_cm-1": "79i 24 31 40 46 54 55 66 69 75 90 100 116 121 126 132 152 167 175 184 209 223 233 236 243 269 272 276 329 338 374 392 403 410 419 437 513 543 578 604 621 629 654 662 793 803 809 889 896 921 929 930 934 936 938 978 992 995 1001 1004 1007 1031 1044 1135 1139 1148 1153 1162 1179 1181 1269 1290 1294 1298 1300 1327 1337 1341 1344 1346 1357 1357 1370 1386 1388 1409 1416 1419 1424 1426 1430 1437 1443 1446 1447 1451 1473 1534 2817 2836 2877 2883 2892 2894 2912 2914 2914 2918 2921 2923 2953 2970 2978 2979 2981 2984 2989 2993 2994 2997 3052 3057 3115", "structure_Å": "Al1 0.00 0.00 2.01; C2 -1.89 0.25 2.61; H3 -2.43 0.77 1.79; H4 -2.39 -0.74 2.69; C5 -2.09 1.05 3.90; H6 -1.51 0.57 4.72; C7 -1.56 2.48 3.74; H8 -2.10 3.00 2.93; H9 -0.48 2.50 3.48; H10 -1.69 3.07 4.66; C11 -3.56 1.08 4.32; H12 -3.71 1.63 5.26; H13 -3.96 0.06 4.46; H14 -4.17 1.57 3.54; C15 1.38 -0.04 3.45; H16 1.41 -1.09 3.82; H17 0.98 0.55 4.30; C18 2.81 0.43 3.14; H19 3.14 -0.03 2.18; C20 2.88 1.95 2.99; H21 2.20 2.31 2.20; H22 3.90 2.28 2.73; H23 2.58 2.44 3.93; C24 3.81 -0.03 4.21; H25 3.78 -1.12 4.35; H26 4.84 0.26 3.95; H27 3.57 0.43 5.19; C28 -1.16 -3.63 3.40; H29 -1.63 -2.70 3.77; H30 -1.88 -4.08 2.69; H31 -1.01 -4.32 4.24; C32 0.10 -3.31 2.69; O33 -0.01 -2.46 1.69; C34 1.33 -3.83 3.08; H35 1.37 -4.51 3.93; C36 2.55 -3.40 2.52; C37 3.86 -3.85 3.09; H38 3.75 -4.21 4.12; H39 4.59 -3.04 3.03; H40 4.25 -4.67 2.47; O41 2.62 -2.65 1.47; Cu(s) 0.53 0.00 -0.34; Al(s) 1.24 -2.28 0.26"}}, "notes": ["Whatever has over nine atoms other than H is in a wider cell than the rest. Each energy is taken against its own cell's clean slab.", "In RPBE the reactant lies above the free molecule at this structure, so that method's rates here mean little.", "No barrier was sought between the gas and its adsorbed state.", "In RPBE the top lies below the reactants or the products, so the barrier is only the rise to the higher of those."], "run_times": ["a search for a fragment's poses with the learned potential PET-MAD (137 atoms): 1,813 s on 16 vCPUs (AMD EPYC).", "a search for a step's saddles with the learned potential PET-MAD (137 atoms): 3,014 s on 16 vCPUs (AMD EPYC).", "rev-vdW-DF2 search for a saddle and its ends in our DFT code, with the learned potential PET-MAD choosing the steps, 2 runs (137 atoms): 811 to 838 s each on 16 vCPUs (AMD EPYC).", "rev-vdW-DF2 relaxation of a slab in our DFT code (96 atoms): 142 s on 16 vCPUs (Intel Xeon).", "rev-vdW-DF2 single point on a slab in our DFT code, with a search for lower electronic states, 3 runs (96 to 137 atoms): 40 to 200 s each on 16 vCPUs (AMD EPYC, Intel Xeon).", "r²SCAN+rVV10 single point on a slab in our DFT code, with a search for lower electronic states, 2 runs (96 to 137 atoms): 136 to 306 s each on 16 vCPUs (Intel Xeon).", "optB88-vdW single point on a slab in our DFT code, with a search for lower electronic states, 2 runs (96 to 137 atoms): 31 to 65 s each on 16 vCPUs (AMD EPYC, Intel Xeon).", "RPBE single point on a slab in our DFT code, with a search for lower electronic states, 2 runs (96 to 137 atoms): 27 to 41 s each on 16 vCPUs (AMD EPYC, Intel Xeon).", "searches for saddles and their ends with a learned potential, and not DFT (137 atoms): 24 s on one shared H100.", "rev-vdW-DF2 force constants of an adsorbate by finite differences in our DFT code, 7 runs (137 atoms): 804 to 2,380 s each on 16 vCPUs (AMD EPYC, Intel Xeon)."]}